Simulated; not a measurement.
{"property": "charge levels of a point defect", "host": "4H-SiC", "formula": "SiC", "space_group": "P6_3mc", "defect": "S on a site of C", "symbol": "S_C", "method": "The defects' values and the gaps are calculated by DFT, and not measured. The main ones are the hybrid HSE06's, with r²SCAN's beside them where those were obtained. The program is the DFT code, a plane-wave PAW code, at 420 eV, with one mean-value k-point in each supercell. In every functional the cell is held at r²SCAN's lattice, and the host's sites and the distances between them are r²SCAN's. At each charge r²SCAN relaxed many starts in the small cell (sites, bonds made or broken, spins and random moves), and the best of those in the main cell. HSE06 then relaxed the best few at the charges that might be stable, with further starts where a carrier might settle on one atom. In the main cell the lowest states' energies add r²SCAN's change from that k-point to a 2×2×2 mesh. Charged cells have Kumagai and Oba's correction (Phys. Rev. B 89, 195205), by our own code, with the static permittivity. Band edges are the perfect crystal's in the same functional, a hybrid's from a coarse mesh plus r²SCAN's change to a fine one, and they aren't shifted to the measured gap. As a check of the size, r²SCAN's lowest structures were relaxed again in the large cell. There is no spin–orbit coupling, dispersion term or vibrational energy. Each run's spin is collinear and fixed. Open shells with no net spin were tried only on dangling bonds in a covalent crystal, or where some moments had turned over by themselves. Holes on separate anions were mostly tried only with parallel spins, so their net spin is undecided.", "known_error": "Against 60 measured levels of pairs, most of them in Si and none a deep one in an oxide, this method's HSE06 missed by 0.09 eV on average and by at most 0.42, so close levels or spins may be in the wrong order, and 14 of the 60 came out metastable or at or beyond a band's edge. Against 18 measured binding energies HSE06 missed by 0.21 eV on average and by at most 0.74, nearly always binding too strongly. Other functionals' values weren't checked against measurements. Levels in wide-gap oxides and nitrides are probably less sure, since they move with the share of exact exchange. The large cell moved about 95% of r²SCAN's levels and bindings by 0.09 eV or less, though it tends to move a layered host's further. Searching 61 defects again, with three times the random moves, found a lower state in HSE06 for 5 of them, by 0.2 to 0.5 eV, and at 7 of 183 stable charges.", "definitions": "Each charge has the lowest sites, shape and spin that were found for it, so a level may join states on unlike sites. Levels are thermodynamic. Stable charges, structures and unlabelled values are HSE06's. A level at or just beyond an edge is of a localised state, and may lie inside the real gap, above all where HSE06's is too narrow. Another functional's values are for the same charges, from its own valence band, and may lie outside its own gap. They're left out where no such state was obtained in it, or its lowest isn't counted. A state isn't counted if a carrier has over 30% of its weight spread on the far half of the atoms, so shallow, hydrogen-like levels are missing, and such a donor or acceptor shows as charged across the gap. Nor is one in which the host breaks down at an extreme charge, by joining its anions with more holes than the parts bring or by further atoms leaving their sites, though most that have a milder charge's shape do count, as do most pairs with v_O at +2. Such states weren't searched in full. A state's energy is its cell's less the perfect cell's, with its electrons exchanged at the valence band's top and no reservoir for its atoms. Its nearest atoms are in Å from its middle. An atom's moment is the spin in its share of the cell, which can be a neighbour's dangling bond's. A small v is a vacancy.", "notes_with_values_in_HSE06_unless_they_name_another_method": [], "band_gap_eV": {"HSE06": 3.14, "r2SCAN": 2.6}, "stable_charges_in_HSE06": [2, 1, 0], "charge_transition_levels": [{"transition": "(+2/+1)", "above_valence_band_eV": {"HSE06": 2.57, "r2SCAN": 2.08, "r2SCAN_in_the_large_cell": 2.08}, "below_conduction_band_in_HSE06_eV": 0.57}, {"transition": "(+1/0)", "above_valence_band_eV": {"HSE06": 2.77, "r2SCAN": 2.35, "r2SCAN_in_the_large_cell": 2.34}, "below_conduction_band_in_HSE06_eV": 0.37}], "states": [{"method": "HSE06, with r²SCAN's change to the finer mesh in its energy", "charge": 2, "stable_for_fermi_levels_eV": [0.0, 2.57], "net_spin_μB": 0, "structure": "One S lies on a 4-fold site of C, with 4 Si at 2.18 to 2.20 Å.", "energy_eV": {"HSE06": -652.758}, "of_which_Kumagai_Oba_correction_eV": 0.814, "nearest_atoms": ["S 0.00 0.00 0.00", "Si -1.78 1.02 0.73", "Si 0.00 -2.06 0.73", "Si 1.78 1.03 0.73", "Si 0.00 0.00 -2.20"]}, {"method": "HSE06, with r²SCAN's change to the finer mesh in its energy", "charge": 1, "stable_for_fermi_levels_eV": [2.57, 2.77], "net_spin_μB": 1, "structure": "One S lies on a 4-fold site of C, with 4 Si at 2.17 to 2.33 Å. Its largest moments, in μB, are 0.26 on Si.", "energy_eV": {"HSE06": -650.185}, "of_which_Kumagai_Oba_correction_eV": 0.255, "nearest_atoms": ["S 0.00 0.00 0.00", "Si 1.76 -1.07 0.70", "Si -1.76 -1.06 0.69", "Si 0.00 -0.05 -2.18", "Si 0.00 2.20 0.78"], "next_state_found": {"method": "HSE06, with r²SCAN's change to the finer mesh in its energy", "higher_by_eV": {"HSE06": 0.07}, "net_spin_μB": 1, "structure": "One S lies on a 4-fold site of C, with 4 Si at 2.20 to 2.21 Å. No atom near it has a moment of 0.1 μB."}}, {"method": "HSE06, with r²SCAN's change to the finer mesh in its energy", "charge": 0, "stable_for_fermi_levels_eV": [2.77, 3.14], "net_spin_μB": 0, "structure": "One S lies on a 4-fold site of C, with 4 Si at 2.16 to 2.50 Å. Of the host's other atoms, these have drawn together: Si–Si from 3.08 to 2.50 Å, Si–Si from 3.08 to 2.51 Å and Si–Si from 3.08 to 2.52 Å.", "energy_eV": {"HSE06": -647.417}, "of_which_Kumagai_Oba_correction_eV": 0, "nearest_atoms": ["S 0.00 0.00 0.00", "Si 1.74 -1.08 0.68", "Si -1.75 -1.07 0.68", "Si 0.00 -0.07 -2.16", "Si -0.01 2.35 0.84"], "next_state_found": {"method": "HSE06, with r²SCAN's change to the finer mesh in its energy", "higher_by_eV": {"HSE06": 0.28}, "net_spin_μB": 0, "structure": "One S lies on a 4-fold site of C, with 4 Si at 2.20 to 2.23 Å."}}, {"method": "HSE06, with r²SCAN's change to the finer mesh in its energy", "charge": -1, "stable_for_fermi_levels_eV": null, "net_spin_μB": 1, "structure": "One S lies on a 4-fold site of C, with 4 Si at 2.15 to 2.49 Å. Of the host's other atoms, these have drawn together: Si–Si from 3.08 to 2.51 Å, Si–Si from 3.08 to 2.52 Å and Si–Si from 3.08 to 2.54 Å. Its largest moments, in μB, are 0.21 on Si.", "energy_eV": {"HSE06": -644.069}, "of_which_Kumagai_Oba_correction_eV": 0.035}, {"method": "HSE06, with r²SCAN's change to the finer mesh in its energy", "charge": -2, "stable_for_fermi_levels_eV": null, "net_spin_μB": 0, "structure": "One S lies on a 4-fold site of C, with 4 Si at 2.13 to 2.49 Å. Of the host's other atoms, these have drawn together: Si–Si from 3.08 to 2.53 Å, Si–Si from 3.08 to 2.54 Å, Si–Si from 3.08 to 2.54 Å, Si–Si from 3.08 to 2.55 Å and Si–Si from 3.08 to 2.54 Å, and 1 more pairs.", "energy_eV": {"HSE06": -640.588}, "of_which_Kumagai_Oba_correction_eV": 0.362}], "search": {"charges_tried": [-2, -1, 0, 1, 2, 3, 4], "r2SCAN_relaxations_in_the_small_cell": 343, "r2SCAN_relaxations_in_the_main_cell": 22, "HSE06_relaxations": 11}, "host_crystal": {"lattice": "relaxed in r²SCAN", "primitive_cell_Å": ["3.0775 0.0000 0.0000", "-1.5388 2.6652 0.0000", "0.0000 0.0000 10.0765"], "atoms_Å": ["Si 0.0000 0.0000 10.0762", "Si 0.0000 0.0000 5.0380", "Si 0.0000 1.7768 2.5194", "Si 1.5388 0.8884 7.5577", "C 0.0000 0.0000 1.8885", "C 0.0000 0.0000 6.9268", "C 0.0000 1.7768 4.4143", "C 1.5388 0.8884 9.4526"], "static_permittivity_in_r2SCAN_xx_yy_zz": [9.7, 9.7, 10.4], "supercells": {"small": {"atoms": 96, "nearest_image_Å": 10.7}, "main": {"atoms": 160, "nearest_image_Å": 12.3, "matrix": [[0, 4, 0], [2, -1, -1], [-5, -2, 0]], "k_point": [0.188, 0.145, 0.25]}, "large": {"atoms": 320, "nearest_image_Å": 15.9}}}, "run_times": ["search of many r²SCAN relaxations, four at a time, in the small cell, 7 runs (96 atoms): 301 to 926 s each on 16 vCPUs (AMD EPYC).", "r²SCAN relaxation, in the main cell, 23 runs: 25 to 189 s each on 8 vCPUs (AMD EPYC).", "HSE06 band edges, in the primitive cell (8 atoms): 8 s on 32 vCPUs (AMD EPYC).", "r²SCAN band edges, in the primitive cell, 2 runs (8 atoms): 6 to 10 s each on 32 vCPUs (AMD EPYC).", "HSE06 relaxation, in the main cell, 12 runs: 5 to 11 s each on one H100.", "r²SCAN single point, in the main cell on 2×2×2 k-points, 17 runs: 30 to 84 s each on 16 vCPUs (AMD EPYC).", "r²SCAN single point, in the main cell, 8 runs: 23 to 44 s each on 8 vCPUs (AMD EPYC).", "r²SCAN relaxation, in the large cell: 31 s on 32 vCPUs (AMD EPYC).", "r²SCAN relaxation, in the large cell, 5 runs: 4 to 7 s each on one H100."]}